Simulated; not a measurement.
{"formula": "CaYNi4Sn2", "space_group": "P-6m2", "property": "plasma frequency and Fermi velocity", "method": {"name": "r²SCAN", "program": "The DFT code and BoltzTraP2 26.3.1", "known_error": "In our tests on 28 metals, its plasma frequencies missed the measured ones by 13% in the median and were mostly too high, most of all in the magnets Fe and FeSn, at 1.7 and 2.6 times the measured."}, "notes": ["BoltzTraP2 interpolated the bands from 728 irreducible k-points. The sums over the Fermi surface are at 300 K, without spin–orbit coupling. The plasma frequency is Drude's, unscreened. All electrons are taken to have one mean free path λ, which isn't calculated. Correlations that make electrons heavier are left out."], "structure": {"cell": {"a": 4.314, "c": 9.216}, "sites": [["Ca", "1a", 0, 0, 0], ["Y", "1d", "1/3", "2/3", 0.5], ["Ni", "2g", 0, 0, 0.3181], ["Ni", "2h", "1/3", "2/3", 0.2071], ["Sn", "2i", "2/3", "1/3", 0.2515]], "relaxed_in": "r²SCAN", "starting_structure": "a calculated one from the Open Quantum Materials Database"}, "values": {"plasma_frequency_eV": 5.11, "rms_fermi_velocity_1e5_m_per_s": 5.45, "resistivity_times_mean_free_path_1e-16_ohm_m2": 10.8, "lowest_plasma_frequency_eV": 3.89, "highest_plasma_frequency_eV": 5.62, "resistivity_times_mean_free_path_along_best_axis_1e-16_ohm_m2": 9.24, "resistivity_times_mean_free_path_along_worst_axis_1e-16_ohm_m2": 16.5}, "ground_state": {"method": "r²SCAN", "program": "dft", "energy_above_hull_meV_per_atom": 68, "magnetic_order": "none"}, "notes_on_the_results": {"notes": ["The plasma frequency is 5.62 eV in the ab plane and 3.89 along c, with a root mean square of 5.11. On their own k-mesh, these sums have 0.62 states per eV and atom at the Fermi level.", "The resistivity times λ is 9.24 × 10⁻¹⁶ Ω m² in the ab plane and 16.5 along c, with a harmonic mean of 10.8."]}, "run_times": {"this_property": ["r²SCAN single point with band energies, 2 runs (8 atoms, 405 k-points): 22 s (bands at 48 k-points) and 25 s (bands at 108 k-points) on 4 vCPUs (AMD EPYC).", "r²SCAN single point with band energies, 5 runs (8 atoms, 405 k-points): from 18 s (bands at 288 k-points) to 23 s (bands at 728 k-points) on 16 vCPUs (AMD EPYC), summing to 1.7 min.", "BoltzTraP2, band interpolation and Boltzmann transport, 4 runs (8 atoms, 6 bands): from 7 s (48 irreducible k-points) to 10 s (728 irreducible k-points) on 4 vCPUs (Intel Xeon), summing to 31 s.", "Together these used 32 vCPU-minutes."]}}